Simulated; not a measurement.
{"formula": "Sr5ZrTi4O15", "space_group": "P4/mmm", "property": "Bader charges", "method": {"name": "r²SCAN, with Bader's analysis of the density", "program": "our DFT code", "known_error": "In our tests on over 100 crystals, our DFT code's and VASP's mean charges of an element differed by 0.01 e in the median, and by about 0.3 e at most, in perchlorates, where our DFT code's match a calculation with all the electrons."}, "notes": ["Sites are numbered by element in the order of the structure's list, and are given only where an element's atoms differ by 0.05 e or more.", "A Bader charge is not an oxidation state: in a salt it's usually smaller, and in an alloy it also counts how the atoms share the space.", "Our own script averages the atoms' charges, and gives any maximum of the density on a bond between two like atoms of a non-metal or metalloid to those atoms.", "The remaining notes are on the crystal's structure and ground state.", "The gap in r²SCAN is typically 20 to 30% too narrow, by our tests."], "caution": "The crystal's structure or ground state is in some doubt; see the notes after the results.", "values": {"mean_charges_e": {"Sr": 1.63, "Zr": 2.65, "Ti": 2.34, "O": -1.35}, "charges_of_unlike_sites_e": {"O1": -1.31, "O2": -1.41, "O3": -1.31, "O4": -1.37, "O5": -1.33, "O6": -1.34}, "mean_basin_volumes_Å3": {"Sr": 16.0, "Zr": 9.2, "Ti": 6.8, "O": 13.0}}, "structure": {"cell": {"a": 3.969, "c": 19.724}, "sites": [["Sr", "1a", 0, 0, 0], ["Sr", "2g", 0, 0, 0.1958], ["Sr", "2g", 0, 0, 0.3911], ["Zr", "1d", 0.5, 0.5, 0.5], ["Ti", "2h", 0.5, 0.5, 0.0982], ["Ti", "2h", 0.5, 0.5, 0.2949], ["O", "1c", 0.5, 0.5, 0], ["O", "2e", 0, 0.5, 0.5], ["O", "2h", 0.5, 0.5, 0.1962], ["O", "2h", 0.5, 0.5, 0.3923], ["O", "4i", 0, 0.5, 0.0981], ["O", "4i", 0, 0.5, 0.2947]], "relaxed_in": "r²SCAN", "starting_structure": "a calculated one from the Materials Project"}, "ground_state": {"method": "r²SCAN", "program": "our DFT code", "energy_above_hull_meV_per_atom": 29, "magnetic_order": "none"}, "notes_on_the_results": {"notes": ["The remaining notes are on the crystal's structure and ground state.", "Another structure of this formula, one from the Materials Project in space group R-3m, lies 14 meV per atom below the crystal."]}, "run_times": {"this_property": ["Our DFT code, r²SCAN single point with Bader charges (25 atoms, 128 k-points): 22 s on 4 vCPUs (AMD EPYC)."]}}